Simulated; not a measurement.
{"formula": "Ba2ScTaO6", "space_group": "Fm-3m", "property": "point defect", "of": {"defect": "O vacancy"}, "method": {"name": "HSE06 supercell at one k-point, with the atoms held where r²SCAN left them after a search in PBEsol, and corrected for its size", "program": "VASP 6.6.1, with our DFT code for the band gap and the permittivities, and pydefect 0.10.1 for the correction", "known_error": "Seven anion vacancies' levels were 0.5 eV from measured ones on average."}, "notes": ["Charges from +2 to 0 were calculated, in a supercell of 60 atoms whose images lie 10.1 Å apart. There, at one mean-value k-point, away from Γ, VASP relaxed six defect structures with PBEsol, and then, with r²SCAN, the best at each charge that the defect held. A relaxation stops, often at its first step in the second functional, once it is predicted to gain under 4 meV more in the first or 8 meV in the second, and that gain is counted. One that runs out of steps may have up to 50 meV left. The size correction (after Kumagai and Oba) uses a static permittivity of 38.", "In such a compound of Ta, HSE06's gap may be too wide as well as too narrow, and the levels' depths err with it.", "The remaining notes are on the crystal's structure and ground state.", "In a wide-gap oxide of Ti, V, Nb, Ta, Mo or W, the gap in r²SCAN is typically 0 to 15% below the measured edge of absorption, by our tests."], "caution": "Some of these results are doubtful; see the notes after them.", "values": {"host_band_gap_eV": 4.66, "stable_charges": [2, 1, 0], "further_charges_may_be_stable": true, "transition_levels": [{"charges": "+2/+1", "above_valence_band_eV": 3.27, "below_conduction_band_eV": 1.38}, {"charges": "+1/0", "above_valence_band_eV": 4.16, "below_conduction_band_eV": 0.5}]}, "structure": {"cell": {"a": 8.237}, "sites": [["Ba", "8c", 0.25, 0.25, 0.25], ["Sc", "4a", 0, 0, 0], ["Ta", "4b", 0.5, 0.5, 0.5], ["O", "24e", 0.2574, 0, 0]], "relaxed_in": "r²SCAN", "starting_structure": "a calculated one from the Materials Project"}, "ground_state": {"method": "r²SCAN", "program": "our DFT code", "energy_above_hull_meV_per_atom": 0, "magnetic_order": "none"}, "notes_on_the_results": {"notes": ["VASP then ran HSE06 on three of the defect's structures and on the perfect cell, with the atoms held. Those are the states that were stable in r²SCAN or might become so, and the hybrid hasn't tested any other charge. The valence-band top is the perfect cell's highest level, moved by r²SCAN's step from its k-point to the true top, and the gap of 4.7 eV is HSE06's by our DFT code. These values leave out spin–orbit coupling, which narrows the ground state's gap by 0.07 eV.", "As the Fermi level rises through the gap, the defect's charge goes from +2 to +1, then 0. (+2/+1) lies 3.27 eV above the valence-band top and 1.38 eV below the conduction-band bottom. (+1/0) lies 4.16 eV above the valence-band top and 0.50 eV below the conduction-band bottom. No negative state was found to be stable in the gap.", "Counting from the valence-band top, the study from r²SCAN's energies, in the same gap, has (+2/+1) at 3.24 eV; (+1/0) at 4.16 eV.", "At a charge of +2, its nearest Ta (at first 2.00 Å away) moves about 0.2 Å outwards, and its nearest Sc (at first 2.12 Å away) moves about 0.2 Å outwards. At a charge of +1, with one unpaired electron and 46% of the atoms' spin on one Ta and one Sc, its nearest Ta (at first 2.00 Å away) moves about 0.15 Å outwards, and its nearest Sc (at first 2.12 Å away) moves about 0.1 Å outwards. At a charge of 0, its nearest Ta (at first 2.00 Å away) moves about 0.05 Å outwards, and its nearest Sc (at first 2.12 Å away) moves about 0.05 Å outwards.", "No run was made at a negative charge, since the search stops where PBEsol shows no level of the defect's own for more electrons, so such a state isn't ruled out."]}, "run_times": {"this_property": ["Our DFT code, HSE06 single point (10 atoms, 4×4×4 k-mesh): 11 s on 16 vCPUs (AMD EPYC).", "Our DFT code, r²SCAN single point with band energies (10 atoms, 5×5×5 k-mesh, bands at 4 k-points): 7 s on 4 vCPUs (AMD EPYC).", "Our DFT code, r²SCAN DFPT Γ-point phonons, permittivity and Born charges with their ground state (10 atoms, 4×4×4 k-mesh, further k-points of its own for the field's response): 33 s on 4 vCPUs (AMD EPYC).", "pydefect, finite-size charge corrections, 7 runs: 2 to 3 s each on 4 vCPUs (Intel Xeon), summing to 17 s.", "Its runs, timed or not, include those on the perfect crystal, and the semilocal search for the defect's structures."]}}